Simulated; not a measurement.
{"formula": "CrMn4Al3", "space_group": "P4/mmm", "property": "plasma frequency and Fermi velocity", "method": {"name": "r²SCAN", "program": "The DFT code and BoltzTraP2 26.3.1", "known_error": "In our tests on 28 metals, its plasma frequencies missed the measured ones by 13% in the median and were mostly too high, most of all in the magnets Fe and FeSn, at 1.7 and 2.6 times the measured."}, "notes": ["BoltzTraP2 interpolated the bands from 684 irreducible k-points. The sums over the Fermi surface are at 300 K, without spin–orbit coupling. The plasma frequency is Drude's, unscreened. All electrons are taken to have one mean free path λ, which isn't calculated. Correlations that make electrons heavier are left out.", "These are the figures of the magnetic order that is given, and can change much with that order.", "The remaining notes are on the crystal's structure and ground state.", "r²SCAN puts the magnetic metals Cr, Fe and Co too low in energy beside many of their compounds, so one that has been made can seem unstable, most of all where that element is among its competing phases.", "r²SCAN can give a metal moments that are too large, or that the real one lacks, and can choose the wrong order.", "r²SCAN's large moments on Mn made several metals' volumes over 5% too large in our tests."], "values": {"plasma_frequency_eV": 3.02, "rms_fermi_velocity_1e5_m_per_s": 2.99, "resistivity_times_mean_free_path_1e-16_ohm_m2": 18.9, "lowest_plasma_frequency_eV": 2.35, "highest_plasma_frequency_eV": 4.05, "resistivity_times_mean_free_path_along_best_axis_1e-16_ohm_m2": 12.0, "resistivity_times_mean_free_path_along_worst_axis_1e-16_ohm_m2": 26.5}, "structure": {"cell": {"a": 2.817, "c": 13.87}, "sites": [["Cr", "1a", 0, 0, 0], ["Mn", "2h", 0.5, 0.5, 0.1197], ["Mn", "2h", 0.5, 0.5, 0.3728], ["Al", "1b", 0, 0, 0.5], ["Al", "2g", 0, 0, 0.2441]], "relaxed_in": "r²SCAN", "starting_structure": "a calculated one from the Alexandria database"}, "ground_state": {"method": "r²SCAN", "program": "dft", "energy_above_hull_meV_per_atom": 40, "magnetic_order": "antiferromagnetic"}, "notes_on_the_results": {"notes": ["The plasma frequency is 2.35 eV in the ab plane and 4.05 along c, with a root mean square of 3.02. On their own k-mesh, these sums have 0.54 states per eV and atom at the Fermi level.", "The resistivity times λ is 26.5 × 10⁻¹⁶ Ω m² in the ab plane and 12.0 along c, with a harmonic mean of 18.9."]}, "run_times": {"this_property": ["r²SCAN single point with band energies, 8 runs (16 atoms, 392 k-points, spin-polarised): from 19 s (bands at 55 k-points) to 58 s (bands at 320 k-points) on 16 vCPUs (AMD EPYC), summing to 5.2 min.", "BoltzTraP2, band interpolation and Boltzmann transport, 4 runs (16 atoms): from 4 s (22 bands, 55 irreducible k-points) to 14 s (24 bands, 684 irreducible k-points) on 4 vCPUs (AMD EPYC), summing to 33 s.", "Together these used 85 vCPU-minutes."]}}